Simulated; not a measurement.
{"formula": "Sc3RuRh2Si3", "space_group": "Amm2", "property": "Bader charges", "method": {"name": "r²SCAN, with Bader's analysis of the density", "program": "our DFT code", "known_error": "In our tests on over 100 crystals, our DFT code's and VASP's mean charges of an element differed by 0.01 e in the median, and by about 0.3 e at most, in perchlorates, where our DFT code's match a calculation with all the electrons."}, "notes": ["Sites are numbered by element in the order of the structure's list, and are given only where an element's atoms differ by 0.05 e or more.", "A Bader charge is not an oxidation state: in a salt it's usually smaller, and in an alloy it also counts how the atoms share the space.", "Our own script averages the atoms' charges, and gives any maximum of the density on a bond between two like atoms of a non-metal or metalloid to those atoms.", "Electrons between the atoms, as in an electride, count as an atom's unless the density has a maximum there."], "values": {"mean_charges_e": {"Sc": 1.59, "Ru": -0.94, "Rh": -1.06, "Si": -0.57}, "charges_of_unlike_sites_e": {"Si1": 0.25, "Si2": -0.98}, "mean_basin_volumes_Å3": {"Sc": 10.2, "Ru": 19.6, "Rh": 19.8, "Si": 16.9}}, "structure": {"cell": {"a": 3.654, "b": 11.504, "c": 6.687}, "sites": [["Sc", "2a", 0, 0, 0], ["Sc", "4d", 0, 0.2059, 0.3763], ["Ru", "2b", 0.5, 0, 0.3407], ["Rh", "4e", 0.5, 0.1229, 0.7078], ["Si", "2a", 0, 0, 0.5842], ["Si", "4e", 0.5, 0.1666, 0.0847]], "relaxed_in": "r²SCAN", "starting_structure": "a calculated one from the Open Quantum Materials Database"}, "ground_state": {"method": "r²SCAN", "program": "our DFT code", "energy_above_hull_meV_per_atom": 29, "magnetic_order": "none"}, "run_times": {"this_property": ["Our DFT code, r²SCAN single point with Bader charges (9 atoms, 600 k-points): 45 s on 4 vCPUs (AMD EPYC)."]}}